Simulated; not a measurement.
{"conductor": "RuAl (CsCl type)", "boundary": "Σ5 (310)[001] symmetric tilt boundary", "disorientation_deg": 36.9, "guest": "Ta in place of Ru", "series": ["The resistance that guests add to the Σ5 (310)[001] symmetric tilt boundary of RuAl (CsCl type)", "The resistance that Ta adds to conductors' grain boundaries"], "method": "Landauer transmission at zero bias between two semi-infinite perfect crystals, from plane-wave PAW DFT in our DFT code, in r²SCAN, PBEsol and LAK (the meta-GGA of Lebeda, Aschebrock and Kümmel), all on one structure. The junction's potential comes from a slab of 102 atoms, with about 15 Å or more of each crystal, k-points that span 38 Å or more, a Gaussian smearing of 0.1 eV and no search for lower electronic states. Each crystal's potential comes from a bulk run of its own. The plane waves fade out smoothly around 450 eV in r²SCAN, 360 eV in PBEsol and 570 eV in LAK. The conductance per area, G, is averaged over the electrons' energies at 300 K, with the atoms at rest, and is summed over 562 inequivalent k-points in r²SCAN, which the program refined. With G₁ and G₂ the perfect crystals' ballistic conductances, the specific resistance is 1/G − (1/G₁ + 1/G₂)/2, a formula that takes the arriving electrons' directions to be randomised. 1 fΩ m² is 10⁻¹⁵ Ω m². Those sizes and methods are of the cell with 3.55 guests per nm². The clean boundary has the same cutoffs, in its own repeat.", "structure_found_by": "The clean boundary is flat, ordered and at 0 K. 759 trials on interatomic potentials, ranked by the learned potential PET-MAD, proposed its forms, at the crystal's own composition. r²SCAN relaxed the best in a periodic bicrystal, whose boundaries are about 13 Å apart, and this is the lowest that ended soundly, or the simplest that ties with it. It was then set between two perfect crystals at r²SCAN's lattice, which were held at the offset of that bicrystal's grains, and r²SCAN relaxed the 18 Å between them again, in a slab with about 7 Å or more of each. At 1.18 guests per nm², a learned potential proposed the guest's sites, r²SCAN relaxed 4 of them, and the lowest sound one was taken. Each denser cell starts from that site in a smaller repeat, with no new search, so it needn't be the lowest form at its coverage, and whether it would form wasn't calculated. Every cell was relaxed as a bicrystal with guests at one of its two boundaries, whose grains could part and slide, and then between perfect crystals as the clean one was. The guests are an ordered array, and not a random one. The dilute guest had no moment over 0.1 μB, so no cell has spin.", "tests": "On 15 ordered grain boundaries in 11 conductors, 25 Å of each crystal in the slab changed the resistance by at most 0.5%. Relaxing a region about 10 Å thicker around each of those boundaries changed its resistance by at most 2%. As a second code, SIESTA with TBtrans repeated 200 of our smaller ordered boundaries in PBEsol, on the same structures and by the same formula. Of those, 95 had a guest, and 183 were drawn at random. It gave no result on 2 more. Our DFT code's whole resistance differed from SIESTA's by a median 1.3%, and by at most 20%. In seven null tests, in which the guest was the host's own atom in a shaken supercell, the resistance came within 1.5% of the clean boundary's, and our margin for a real change is twice that. Without the refined run, what the guests add in the main method moved by a median 0.2% of the clean boundary's resistance, and by at most 3%, in 51 cells of 19 cases. A null test at copper's coherent twin was then 3.6% off, so without that run the margin is 7% at a boundary that reflects under a tenth.", "lab_check": "We found no usable measurement of what a known amount of an impurity adds to a boundary's resistance. On elemental metals' clean boundaries this method missed its lab check, as in earlier studies, since real polycrystals resisted up to several times as much.", "the_dilute_site": {"about": "In r²SCAN, PBEsol and RPBE, on r²SCAN's structures, scaled to each method's lattice, at a fixed length and at 0 K. A negative energy favours the boundary over the guest's lowest such site in the bulk. In 20 tests, twice the area moved such an energy by about 0.04 eV on average (3 to 6% of the mean size), and by 0.2 eV at most. The lab check above isn't of these energies.", "sort": "in place of Ru", "distance_from_the_boundary's_plane_A": 0.13, "segregation_energy_eV": {"r²SCAN": -1.32, "PBEsol": -1.44, "RPBE": -1.31}}, "by_coverage": [{"guests_per_nm2": 1.18, "guests'_spacing_along_their_rows_and_between_those_A": [8.9, 9.5], "doubts": ["Some of these results are doubtful; see the notes after them."], "results": {"r²SCAN": {"specific_resistance_fOhm_m2": 2.48, "conductance_per_fOhm_m2": 0.308, "perfect_crystal's_ballistic_conductance_per_fOhm_m2": 1.31, "percent_of_channels_reflected": 76.4, "program's_estimate_of_the_k_sum's_error_in_the_conductance_percent": 0.6}, "PBEsol": {"specific_resistance_fOhm_m2": 2.33, "conductance_per_fOhm_m2": 0.3235, "perfect_crystal's_ballistic_conductance_per_fOhm_m2": 1.31, "percent_of_channels_reflected": 75.3, "program's_estimate_of_the_k_sum's_error_in_the_conductance_percent": 0.7}, "LAK": {"specific_resistance_fOhm_m2": 2.67, "conductance_per_fOhm_m2": 0.2909, "perfect_crystal's_ballistic_conductance_per_fOhm_m2": 1.3, "percent_of_channels_reflected": 77.6, "program's_estimate_of_the_k_sum's_error_in_the_conductance_percent": 0.6}}, "clean_boundary's_specific_resistance_fOhm_m2": {"r²SCAN": 2.39, "PBEsol": 2.24, "LAK": 2.57}, "added_resistance_fOhm_m2": {"r²SCAN": 0.09, "PBEsol": 0.08, "LAK": 0.1}, "added_as_percent_of_the_clean": {"r²SCAN": 4, "PBEsol": 4, "LAK": 4}, "agreement": "All 3 methods with a value have it raise the resistance, by 4%.", "in_r²SCAN": {"guest's_neighbours_within_1.25_times_its_shortest_bonds_A": {"Ru": [2.49, 2.49, 2.72, 2.72, 3.09, 3.09], "Al": [2.63, 2.69, 2.8, 3.02]}, "widening_over_the_clean_boundary_A": 0.06, "grains'_slide_from_the_start_A": 0.05, "largest_change_in_a_distance_under_3.5_A_from_the_start_A": 0.06, "guest's_Bader_charge_e": "left out, as the program doubted its basins"}, "notes_on_the_results": {"doubts": ["In r²SCAN and PBEsol and LAK this cell or the clean one lacks the second, refined self-consistent run, so their difference is less sure.", "In the transmission's longer slab r²SCAN leaves a force of 0.12 eV/Å on a relaxed atom."]}}, {"guests_per_nm2": 3.55, "guests'_spacing_along_their_rows_and_between_those_A": [3.0, 9.4], "doubts": ["Some of these results are doubtful; see the notes after them."], "results": {"r²SCAN": {"specific_resistance_fOhm_m2": 2.96, "conductance_per_fOhm_m2": 0.2681, "perfect_crystal's_ballistic_conductance_per_fOhm_m2": 1.3, "percent_of_channels_reflected": 79.5, "program's_estimate_of_the_k_sum's_error_in_the_conductance_percent": 0.9}, "PBEsol": {"specific_resistance_fOhm_m2": 2.84, "conductance_per_fOhm_m2": 0.2777, "perfect_crystal's_ballistic_conductance_per_fOhm_m2": 1.31, "percent_of_channels_reflected": 78.8, "program's_estimate_of_the_k_sum's_error_in_the_conductance_percent": 0.8}, "LAK": {"specific_resistance_fOhm_m2": 3.2, "conductance_per_fOhm_m2": 0.2521, "perfect_crystal's_ballistic_conductance_per_fOhm_m2": 1.3, "percent_of_channels_reflected": 80.6, "program's_estimate_of_the_k_sum's_error_in_the_conductance_percent": 0.8}}, "clean_boundary's_specific_resistance_fOhm_m2": {"r²SCAN": 2.39, "PBEsol": 2.24, "LAK": 2.57}, "added_resistance_fOhm_m2": {"r²SCAN": 0.57, "PBEsol": 0.59, "LAK": 0.63}, "added_as_percent_of_the_clean": {"r²SCAN": 24, "PBEsol": 26, "LAK": 24}, "agreement": "All 3 methods with a value have it raise the resistance, by 24% to 26%.", "in_r²SCAN": {"guest's_neighbours_within_1.25_times_its_shortest_bonds_A": {"Ru": [2.53, 2.53, 2.69, 2.69, 2.86, 2.86], "Al": [2.69, 2.72, 2.87, 3.05], "Ta": [2.98, 2.98]}, "widening_over_the_clean_boundary_A": 0.19, "grains'_slide_from_the_start_A": 0.25, "largest_change_in_a_distance_under_3.5_A_from_the_start_A": 0.35, "guest's_Bader_charge_e": "left out, as the program doubted its basins"}, "notes_on_the_results": {"doubts": ["In r²SCAN and PBEsol and LAK this cell or the clean one lacks the second, refined self-consistent run, so their difference is less sure.", "In the transmission's longer slab r²SCAN leaves a force of 0.11 eV/Å on a relaxed atom."]}}], "the_boundary": {"about": "In r²SCAN, for the clean boundary in the periodic bicrystal. A bond joins unlike atoms within 3.23 Å. An atom is disturbed if its neighbours lie, as a root mean square, over a tenth of the shortest bond from their places in either grain.", "lattice_constants_A": [2.983, 2.983, 2.983], "energy_J_m2": 1.424, "excess_volume_A3_per_A2": 0.25, "repeat's_area_A2": 28.1, "the_boundary's_plane_is": "no mirror or glide plane", "disturbed_atoms_per_nm2": 42.6, "net_bonds_missing_per_nm2": 21.3, "shortest_distances_A": {"bicrystal": {"Al–Al": 2.65, "Al–Ru": 2.41, "Ru–Ru": 2.57}, "bulk": {"Al–Al": 2.98, "Al–Ru": 2.58, "Ru–Ru": 2.98}}}, "structure_at_3.55_guests_per_nm2": {"guest's_place_among_the_atoms_between_counted_from_0": 19, "repeat_in_the_plane_A": [[2.983, 0.0, 0.0], [0.0, 9.4332, 0.0]], "lower_crystal": {"fills_the_heights_below_A": 3.124, "vectors_A": [[2.983, 0.0, 0.0], [0.0, 9.4332, 0.0], [0.0, -2.83, 0.9433]], "atoms_A": [["Ru", -1.491, 6.701, 4.539], ["Al", 0.001, 5.758, 6.426]]}, "atoms_between_A": [["Al", 0.001, 4.806, 3.6], ["Ru", 1.492, 0.096, 3.591], ["Al", 0.001, 1.979, 4.542], ["Ru", 1.492, 6.705, 4.517], ["Al", 0.001, 8.585, 5.491], ["Ru", 1.492, 3.862, 5.491], ["Al", 0.001, 5.788, 6.375], ["Ru", 1.492, 1.037, 6.436], ["Al", 0.001, 2.881, 7.386], ["Ru", 1.492, 7.641, 7.38], ["Ru", 1.492, 4.833, 8.242], ["Al", 0.001, 0.099, 8.311], ["Al", 0.001, 6.618, 9.244], ["Ru", 1.492, 1.967, 9.387], ["Al", 0.001, 3.929, 9.933], ["Ru", 1.492, 8.45, 10.214], ["Al", 0.001, 0.79, 11.069], ["Ru", 1.493, 5.347, 11.528], ["Al", 0.001, 7.577, 11.912], ["Ta", 0.002, 3.108, 12.499], ["Ru", 1.493, 0.978, 13.199], ["Al", 0.002, 5.735, 13.66], ["Ru", 1.493, 3.871, 14.396], ["Al", 0.002, 8.65, 14.547], ["Al", 0.002, 1.935, 15.309], ["Ru", 1.493, 6.743, 15.361], ["Ru", 1.493, 0.145, 16.302], ["Al", 0.002, 4.886, 16.392], ["Ru", 1.493, 2.966, 17.187], ["Al", 0.002, 7.696, 17.268], ["Al", 0.002, 1.109, 18.193], ["Ru", 1.493, 5.818, 18.236], ["Al", 0.002, 3.906, 19.114], ["Ru", 1.493, 8.654, 19.136], ["Al", 0.002, 6.766, 20.098], ["Ru", 1.493, 2.041, 20.081], ["Al", 0.002, 0.155, 21.023], ["Ru", 1.493, 4.863, 21.027]], "upper_crystal": {"fills_the_heights_above_A": 21.496, "vectors_A": [[-2.983, 0.0, 0.0], [0.0, -9.4332, 0.0], [0.0, 2.83, 0.9433]], "atoms_A": [["Ru", 1.493, 2.987, 17.251], ["Al", 0.002, 3.93, 19.137]]}}, "run_times": ["r²SCAN relaxation between two leads, in our DFT code (66 atoms): 15 s on one H200.", "r²SCAN relaxation of a bicrystal and its third vector, in our DFT code (156 atoms): 363 s on 32 vCPUs (AMD EPYC 9755).", "r²SCAN relaxation of a bicrystal and its third vector, in our DFT code (156 atoms): 15 s on one H200.", "r²SCAN relaxation between two leads, in our DFT code, 2 runs (66 to 198 atoms): 53 to 244 s each on 32 vCPUs (AMD EPYC).", "r²SCAN transmission in our DFT code, 3 runs (102 to 306 atoms): 42 to 272 s each on one H100.", "PBEsol transmission in our DFT code, 2 runs (102 to 306 atoms): 73 to 234 s each on one H100.", "LAK transmission in our DFT code, 2 runs (102 to 306 atoms): 83 to 349 s each on one H100.", "PBEsol transmission in our DFT code (102 atoms): 696 s on 32 vCPUs (Intel Xeon).", "LAK transmission in our DFT code (102 atoms): 1,128 s on 32 vCPUs (Intel Xeon).", "r²SCAN relaxation of a bicrystal and its third vector, in our DFT code, 2 runs (52 atoms): 48 to 94 s each on 16 vCPUs (AMD EPYC, Intel Xeon 6975P-C)."]}